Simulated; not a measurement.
{"formula": "PuTcB2", "space_group": "Pnma", "property": "Bader charges", "method": {"name": "r²SCAN, with Bader's analysis of the density", "program": "our DFT code", "known_error": "In our tests on over 100 crystals, our DFT code's and VASP's mean charges of an element differed by 0.01 e in the median, and by about 0.3 e at most, in perchlorates, where our DFT code's match a calculation with all the electrons."}, "notes": ["A Bader charge is not an oxidation state: in a salt it's usually smaller, and in an alloy it also counts how the atoms share the space.", "Our own script averages the atoms' charges, and gives any maximum of the density on a bond between two like atoms of a non-metal or metalloid to those atoms.", "Electrons between the atoms, as in an electride, count as an atom's unless the density has a maximum there.", "The values leave out spin–orbit coupling.", "The remaining notes are on the crystal's structure and ground state.", "A partly filled 5f shell has several states in r²SCAN, and a calculation can end in one that is up to 0.1 eV per atom above the lowest, with another gap and another ranking of the magnetic orders. In our tests, r²SCAN's volumes for metals with moments on plutonium ran from 6% too small to 10% too large.", "The ground state's moments on plutonium are the spins alone, without the orbital moments that spin–orbit coupling brings. The real moments on plutonium, and their order, may be quite different, and in many such metals they vanish.", "DFT can miss strong correlation in the 5f bands of plutonium, so the real states at the Fermi level may be quite different.", "r²SCAN can give a metal moments that are too large, or that the real one lacks, and can choose the wrong order."], "structure": {"cell": {"a": 5.835, "b": 5.379, "c": 6.447}, "sites": [["Pu", "4c", 0.0033, 0.25, 0.1572], ["Tc", "4c", 0.1916, 0.25, 0.6835], ["B", "8d", 0.1268, 0.5836, 0.4629]], "relaxed_in": "r²SCAN", "starting_structure": "a calculated one from the Materials Project"}, "values": {"mean_charges_e": {"Pu": 1.28, "Tc": 0.02, "B": -0.65}, "mean_basin_volumes_Å3": {"Pu": 17.6, "Tc": 15.3, "B": 8.8}}, "ground_state": {"method": "r²SCAN", "program": "our DFT code", "energy_above_hull_meV_per_atom": 0, "magnetic_order": "antiferromagnetic"}, "notes_on_the_results": {"notes": ["The remaining notes are on the crystal's structure and ground state.", "Against the structure on which the magnetic orders were first compared, the lowest one's relaxation shifts atoms by up to 0.06 Å."]}, "run_times": {"this_property": ["Our DFT code, r²SCAN single point with Bader charges (32 atoms, 224 k-points, spin-polarised): 7.8 min on 16 vCPUs (AMD EPYC)."]}}